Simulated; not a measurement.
{"formula": "Zr2CuZn3", "space_group": "Pmm2", "property": "orbital make-up of the electronic states", "method": {"name": "r²SCAN, with Löwdin's projections of the states", "program": "our DFT code", "known_error": "In our tests on 61 crystals, our DFT code and VASP agreed within 0.05 eV on a centre and 1 point on a share nine times in ten, but another choice of orbitals often changes a share by 10 to 60% of itself, and typically moves a centre by 0.1 eV, or by 0.3 for an early metal's d and 0.7 for a metal's p."}, "notes": ["Our DFT code projects the states on free atoms' orbitals, made orthogonal by Löwdin's method, and our own script averages over energy, so counts and shares are approximate.", "A shell's centre is the mean energy of the middle 80% of its filled states, over all its element's atoms, and its marks are the means around their 10% and 90% points. Its count includes its share of the bonds, so a formally empty shell has one too.", "In our tests against measurement (in arXiv:1505.05245 and arXiv:2007.11150), r²SCAN put the d states of Zn and Cd 1.6 to 3.2 eV too high.", "Energies are from the Fermi level, and states are counted down to −12 eV, or −17 for Zr 4d and Zn 3d. A shell may have gaps between its marks, so its centre is a mean and needn't be a level. Weight in a distant band can pull a mark far out, and the centre too.", "Densities of states are of both spins, and are converged to about 5%, except beside narrow peaks and in dips. Those at the Fermi level are averaged over about 0.1 eV, so beside a steep edge they take in its tail.", "The rest of the states lies in shells that aren't named, such as most elements' outer s, or in no orbital, as between the atoms. Most metals' empty p shells aren't projected on, so their neighbours' counts and shares take in part of that weight."], "caution": "The crystal's structure or ground state is in some doubt; see the notes after the results.", "values": {"filled_shells": {"Zr 4d": {"electrons_per_atom": 3.5, "centre_eV": -1.84, "lower_mark_eV": -5.3, "upper_mark_eV": -0.2}, "Cu 3d": {"electrons_per_atom": 9.7, "centre_eV": -3.26, "lower_mark_eV": -3.9, "upper_mark_eV": -2.5}, "Zn 3d": {"electrons_per_atom": 9.9, "centre_eV": -7.22, "lower_mark_eV": -7.7, "upper_mark_eV": -6.8}}, "states_at_the_fermi_level_per_eV_per_atom": 0.71, "mean_states_per_eV_per_atom_in_ranges_from_the_fermi_level": {"−1.5 to 0 eV": 0.7, "−0.3 to 0 eV": 0.85, "0 to 0.3 eV": 0.64, "0 to 1.5 eV": 0.44}, "shares_at_the_fermi_level_percent": {"Zr 4d": 65, "Cu 3d": 4, "Zn 3d": 1, "the rest": 29}, "states_at_the_fermi_level_per_eV_per_atom_of_its_element": {"Zr 4d": 1.39, "Cu 3d": 0.16, "Zn 3d": 0.021}}, "structure": {"cell": {"a": 3.154, "b": 4.27, "c": 7.408}, "sites": [["Zr", "1a", 0, 0, 0], ["Zr", "1b", 0, 0.5, 0.4798], ["Cu", "1c", 0.5, 0, 0.3242], ["Zn", "1c", 0.5, 0, 0.656], ["Zn", "1d", 0.5, 0.5, 0.1557], ["Zn", "1d", 0.5, 0.5, 0.8213]], "relaxed_in": "r²SCAN", "starting_structure": "a calculated one from the Alexandria database"}, "ground_state": {"method": "r²SCAN", "program": "our DFT code", "energy_above_hull_meV_per_atom": 49, "magnetic_order": "ferromagnetic", "kind_of_order_is_decided_in_this_method": false}, "notes_on_the_results": {"notes": ["Within 1.5 eV of the Fermi level the density of states, per eV and atom and averaged over about 0.1 eV, is highest (0.91) at −0.25 eV. It stays above half of that from −1.63 to +0.62 eV, which reaches beyond those 1.5 eV. Within 1.5 eV of the Fermi level it is lowest (0.28) at +1.20 eV.", "The remaining notes are on the crystal's structure and ground state.", "The magnetic order is undecided, since the lowest states are too close to rank with confidence. DFT often gives a metal weak moments that the real one lacks, so this one's may not be real."]}, "run_times": {"this_property": ["Our DFT code, r²SCAN single point with density of states, 2 runs (6 atoms, 2,835-point k-mesh for the density of states, spin-polarised): 57 s (440 k-points) and 2.2 min (1,768 k-points) on 16 vCPUs (AMD EPYC)."]}}